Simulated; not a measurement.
{"formula": "LaMnSb2", "space_group": "P4/nmm", "property": "plasma frequency and Fermi velocity", "method": {"name": "r²SCAN+rVV10", "program": "The DFT code and BoltzTraP2 26.3.1", "known_error": "In our tests on 28 metals, its plasma frequencies missed the measured ones by 13% in the median and were mostly too high, most of all in the magnets Fe and FeSn, at 1.7 and 2.6 times the measured."}, "notes": ["BoltzTraP2 interpolated the bands from 891 irreducible k-points. The sums over the Fermi surface are at 300 K, without spin–orbit coupling. The plasma frequency is Drude's, unscreened. All electrons are taken to have one mean free path λ, which isn't calculated. Correlations that make electrons heavier are left out.", "These are the figures of the magnetic order that is given, and can change much with that order.", "The remaining notes are on the crystal's structure and ground state.", "r²SCAN+rVV10 can give a metal moments that are too large, or that the real one lacks, and can choose the wrong order."], "caution": "The crystal's structure or ground state is in some doubt; see the notes after the results.", "values": {"plasma_frequency_eV": 3.38, "rms_fermi_velocity_1e5_m_per_s": 8.74, "resistivity_times_mean_free_path_1e-16_ohm_m2": 42.0, "lowest_plasma_frequency_eV": 0.8, "highest_plasma_frequency_eV": 4.11, "resistivity_times_mean_free_path_along_best_axis_1e-16_ohm_m2": 28.8, "resistivity_times_mean_free_path_along_worst_axis_1e-16_ohm_m2": 497}, "structure": {"origin_choice": 2, "cell": {"a": 4.352, "c": 11.139}, "sites": [["La", "2c", 0.25, 0.25, 0.2713], ["Mn", "2a", 0.75, 0.25, 0], ["Sb", "2b", 0.75, 0.25, 0.5], ["Sb", "2c", 0.25, 0.25, 0.8393]], "relaxed_in": "r²SCAN+rVV10", "starting_structure": "a calculated one from the Open Quantum Materials Database"}, "ground_state": {"method": "r²SCAN+rVV10", "program": "dft", "energy_above_hull_meV_per_atom": 16, "magnetic_order": "antiferromagnetic", "kind_of_order_is_decided_in_this_method": false}, "notes_on_the_results": {"notes": ["The plasma frequency is 4.11 eV in the ab plane and 0.80 along c, with a root mean square of 3.38. On their own k-mesh, these sums have 0.15 states per eV and atom at the Fermi level.", "The resistivity times λ is 28.8 × 10⁻¹⁶ Ω m² in the ab plane and 497 along c, with a harmonic mean of 42.0.", "The remaining notes are on the crystal's structure and ground state.", "The magnetic order is undecided, since the lowest states are too close to rank with confidence."]}, "run_times": {"this_property": ["r²SCAN+rVV10 single point with band energies, 10 runs (16 atoms, 256 k-points, spin-polarised): from 38 s (bands at 40 k-points) to 3.0 min (bands at 320 k-points) on 16 vCPUs (AMD EPYC), summing to 19 min.", "BoltzTraP2, band interpolation and Boltzmann transport, 5 runs (16 atoms, 14 bands): from 6 s (40 irreducible k-points) to 14 s (891 irreducible k-points) on 4 vCPUs (AMD EPYC), summing to 46 s.", "Together these used 5.1 vCPU-hours."]}}